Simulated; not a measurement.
{"formula": "AgIn5Te8", "space_group": "P-42m", "property": "Pockels effect", "method": {"name": "r²SCAN perturbation theory for χ⁽²⁾, the Raman tensors and the Born charges, and r²SCAN+rVV10 finite displacements for the vibrations at Γ, in a clamped cell at 0 K and at low optical frequency", "program": "The DFT code, with our own scripts for combining those by Veithen, Gonze and Ghosez's formula", "known_error": "In our tests on three crystals whose gaps in r²SCAN are under 1.5 eV, CdSe's r was 0.9 times the measured one, GaAs's 1.4 times, and CuCl's had the wrong sign."}, "notes": ["r is in Voigt's notation, with x, y and z along a, b and c. Symmetry gives the entries that aren't listed, and all change sign in the inverted crystal.", "Each largest value is over all polarisations of the light and directions of the field. The field's sense, which isn't given, is the one that makes r positive, and its parts' signs follow that.", "A field E changes the refractive index n by −n³rE/2.", "The values leave out spin–orbit coupling.", "The remaining notes are on the crystal's structure and ground state.", "r²SCAN+rVV10 puts Cu's and Ag's filled d levels too high, so such a compound's gap is typically 0.6 to 1.1 eV too narrow, and can close.", "With spin–orbit coupling a gap in r²SCAN+rVV10 is usually too narrow, so it needn't be nearer the real one than the gap without."], "structure": {"cell": {"a": 6.23, "c": 12.595}, "sites": [["Ag", "1a", 0, 0, 0], ["In", "1b", 0.5, 0.5, 0.5], ["In", "4m", 0, 0.5, 0.244], ["Te", "4n", 0.2232, 0.2232, 0.3877], ["Te", "4n", 0.2727, 0.2727, 0.8883]], "relaxed_in": "r²SCAN+rVV10", "starting_structure": "a calculated one from the Materials Project"}, "values": {"largest_r_pm_per_V": 8.17, "largest_n3r_pm_per_V": 234, "largest_n3r_over_the_permittivity_along_the_field_pm_per_V": 18.7, "of_the_largest_r": {"light_polarised": "at θ = 53° from z and φ = 45° from x", "field": "at θ = 58° from z and φ = 45° from x", "electrons_part_pm_per_V": 7.23, "ions_part_pm_per_V": 0.93, "clamped_permittivity_along_the_field": 12.5, "vibrations_that_give_most": [{"frequency_cm-1": 29, "part_pm_per_V": 0.55, "kinetic_energy": "55% on Te, 33% on Ag and 12% on In"}, {"frequency_cm-1": 122, "part_pm_per_V": 0.5, "kinetic_energy": "53% on Ag and 39% on Te"}, {"frequency_cm-1": 171, "part_pm_per_V": -0.44, "kinetic_energy": "59% on In and 41% on Te"}]}, "r_pm_per_V": {"r41": 7.22, "r63": 6.75}, "electrons_parts_pm_per_V": {"r41": 6.26, "r63": 6.31}, "ions_parts_pm_per_V": {"r41": 0.96, "r63": 0.44}, "refractive_indices_for_light_polarised": {"across c": 3.053, "along c": 3.066}}, "ground_state": {"method": "r²SCAN+rVV10", "program": "dft", "energy_above_hull_meV_per_atom": 0, "magnetic_order": "none"}, "notes_on_the_results": {"notes": ["The electrons' response keeps r²SCAN's own gap, which is about 0.8 eV on its k-mesh, though a mesh can miss the band edges. The cell is clamped, as above its acoustic resonances, so the part that a piezoelectric strain adds is left out.", "The product n³r is largest for about the same light and field as r.", "The ratio of n³r to the clamped permittivity along the field is largest for about the same light and field as r."]}, "run_times": {"this_property": ["r²SCAN DFPT Raman tensors and χ⁽²⁾ with their ground state (14 atoms, 32 k-points, 500-point k-mesh for the density and further k-points of its own for the field's response): 42 min on 16 vCPUs (AMD EPYC).", "r²SCAN+rVV10 finite-difference Γ-point phonons with their ground state (14 atoms, 72 k-points): 3.0 min on 16 vCPUs (AMD EPYC).", "r²SCAN DFPT permittivity and Born charges with their ground state (14 atoms, 72 k-points, further k-points of its own for the field's response): 8 s on one H100 GPU.", "Together these used 12 vCPU-hours and 8 s of an H100."]}}